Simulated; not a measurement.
{"material": "amorphous Ta₇₄Ti₂₆ oxide", "nominal_atomic_percent": {"O": 70.33, "Ta": 21.96, "Ti": 7.72}, "how_its_cells_were_made": "The learned potential PET-MAD-S 1.6 cooled 6 melts of about 100 atoms (starting temperature 4000 to 4400 K) at 88 to 96 K/ps, with its pressure corrected to DFT's, to 45% of their starting temperature, and then to 300 K in a few ps. VASP, in r²SCAN+rVV10 without spin, then relaxed each glass's atoms and volume at 0 K. Springs kept the hot anions from pairing. So fast a quench leaves more disorder than a real glass has, and the composition may really crystallise or unmix.", "cell": "Number 5 of 6. One cell's values scatter about the glass's.", "atoms_in_the_cell": {"O": 71, "Ta": 22, "Ti": 8}, "structure": {"method": "A learned potential's quench, last relaxed in r²SCAN+rVV10 by our DFT code.", "cubic_cell_side_angstrom": 10.866, "positions_angstrom": {"O": [[10.72, 2.37, 5.82], [9.68, 4.73, 5.21], [6.74, 1.31, 7.89], [6.49, 8.62, 4.41], [1.12, 9.98, 2.85], [5.87, 1.9, 0.01], [8.76, 2.82, 1.07], [8.79, 10.75, 3.34], [3.62, 5.73, 5.99], [2.29, 9.66, 5.49], [6.79, 4.86, 2.38], [10.08, 1.82, 9.52], [3.59, 8.64, 3.3], [8.05, 10.36, 5.64], [1.47, 3.97, 4.79], [0.64, 7.2, 9.5], [5.8, 9.82, 6.9], [6.91, 7.67, 10.43], [5.25, 9.64, 1.35], [2.22, 1.3, 4.61], [1.65, 2.11, 10.61], [1.3, 7.38, 1.69], [5.45, 2.01, 5.54], [10.6, 4.57, 8.0], [6.92, 4.61, 10.56], [9.51, 8.16, 4.94], [10.55, 4.29, 10.59], [7.53, 6.4, 5.91], [0.74, 3.25, 2.2], [5.86, 4.2, 7.28], [6.69, 1.49, 2.83], [4.79, 6.81, 1.39], [1.17, 9.62, 0.1], [2.07, 5.22, 0.09], [7.6, 10.83, 0.83], [6.51, 10.16, 9.35], [3.9, 2.85, 9.24], [4.58, 3.42, 3.57], [9.19, 1.02, 7.16], [4.4, 4.19, 1.07], [7.97, 2.26, 5.22], [1.28, 2.41, 7.86], [8.17, 5.95, 8.5], [5.21, 6.54, 3.86], [4.82, 5.22, 9.42], [10.23, 0.78, 0.95], [3.02, 7.78, 10.49], [4.36, 8.14, 5.8], [7.74, 8.51, 7.43], [10.37, 6.94, 6.79], [8.92, 6.32, 0.59], [9.15, 10.25, 8.94], [3.46, 3.38, 6.61], [0.89, 8.82, 7.62], [10.7, 10.38, 5.43], [9.59, 4.79, 2.69], [7.28, 8.14, 2.23], [3.22, 0.81, 7.26], [9.78, 9.06, 0.11], [3.75, 0.77, 2.54], [2.38, 5.22, 8.31], [3.05, 5.78, 2.96], [5.57, 6.84, 7.77], [4.48, 10.77, 4.74], [8.5, 3.6, 7.35], [9.82, 2.01, 3.52], [1.47, 7.36, 4.86], [3.37, 9.14, 8.19], [1.21, 10.83, 9.03], [3.87, 0.23, 10.08], [9.57, 8.36, 2.4]], "Ta": [[1.97, 2.56, 5.97], [10.62, 3.69, 3.91], [7.72, 10.43, 7.72], [9.36, 0.89, 5.13], [0.38, 8.56, 5.88], [2.73, 1.38, 9.12], [8.33, 8.97, 3.83], [5.09, 1.6, 3.72], [6.57, 6.19, 9.36], [10.14, 2.62, 7.82], [0.91, 5.4, 9.42], [5.35, 8.15, 2.55], [6.8, 2.68, 6.67], [3.93, 9.99, 6.58], [0.08, 2.65, 0.58], [6.33, 7.85, 6.34], [3.29, 6.86, 4.59], [8.28, 4.69, 1.34], [9.1, 5.64, 6.77], [2.71, 10.5, 3.7], [5.71, 0.03, 10.8], [1.88, 8.8, 9.33]], "Ti": [[4.87, 4.97, 2.69], [10.46, 10.72, 10.11], [8.38, 1.1, 1.89], [0.34, 8.85, 1.62], [4.09, 4.85, 7.57], [5.16, 3.62, 10.47], [2.8, 6.55, 1.0], [8.42, 8.03, 0.69]]}}, "density": {"method": "The volume that VASP's r²SCAN+rVV10 gave after the learned potential's quench.", "known_error": "It was 4% from the measured density (root mean square) in 45 oxide glasses and dense films.", "g_per_cm3": 7.12}, "thermal_conductivity": {"method": "Calculated by the harmonic theory of Allen and Feldman, in r²SCAN+rVV10 without spin, by our plane-wave PAW DFT code. That relaxed the cell's atoms again at its volume, to 0.003 eV/Å, and found its force constants by perturbation theory, at 500 eV and Γ. They were interpolated to 4×4×4 wavevectors, with the long-ranged forces of the Born charges. A mode's diffusivity sums its couplings to the others by the heat flux, and we gave that sum's delta function a Gaussian's standard deviation of 1.1 meV, which is four spacings of the lower half of the modes. The modes have Bose–Einstein statistics, and the structure is frozen at every temperature. Anharmonicity, the long free paths of sound waves, any electrons' heat and a film's interfaces are left out.", "known_error": "It usually reads low, and it failed its check on films. For about 55 bulk oxide glasses at room temperature, it gave a median 0.8 of the measured value, and 0.65 to 1.1 for eight in ten. About a quarter of those were measured as diffusivities, which we multiplied by our own heat capacities. For 19 oxide and nitride films the median was 0.8 too, but that range was 0.5 to 1.6, and it predicted the changes between one laboratory's films no better than assuming none. In–Zn and In–Ga–Zn oxides read 0.45 to 0.75, and no oxide of Hf or Zr could be checked. Other temperatures are nearly unchecked, and the cold values can be much lower still, as Si₃N₄'s was at 100 K.", "at_300_k_w_per_m_k": 0.82, "along_x_y_and_z_at_300_k_w_per_m_k": [0.808, 0.826, 0.826], "by_temperature_w_per_m_k": {"100 K": 0.388, "150 K": 0.543, "200 K": 0.662, "250 K": 0.752, "300 K": 0.82, "400 K": 0.91, "500 K": 0.964, "600 K": 0.998}}, "dielectric_response": {"method": "Perturbation theory in r²SCAN+rVV10 by our DFT code, on a shifted 2×2×2 mesh, with the ions' part from the harmonic modes at Γ. One soft mode can dominate that part in a cell.", "known_error": "These weren't themselves checked against measurements. In 356 oxide cells both constants were a median 2% above those of a method in VASP, whose static constant erred by about 25% against measured oxides. That one was 1.6 to 1.8 times too high for five of nine films with much La or Zr, and only 0.4 to 0.6 of the four highest measured constants, those of Nb₂O₅, SrTa₂O₆, LaLuO₃ and a bismuth borate.", "electronic_dielectric_constant": 4.84, "static_dielectric_constant": 23.2, "mean_born_charges_e": {"O": -2.59, "Ta": 6.38, "Ti": 5.49}}, "run_times": ["r²SCAN+rVV10 relaxation, perturbation theory with a field and Allen–Feldman sums in our DFT code (101 atoms): 704 s on 16 vCPUs (AMD EPYC)."]}